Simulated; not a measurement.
{"formula": "BaPtBi", "space_group": "P-6m2", "property": "orbital make-up of the electronic states", "method": {"name": "r²SCAN+rVV10, with Löwdin's projections of the states", "program": "our DFT code", "known_error": "In our tests on 61 crystals, our DFT code and VASP agreed within 0.05 eV on a centre and 1 point on a share nine times in ten, but another choice of orbitals often changes a share by 10 to 60% of itself, and typically moves a centre by 0.1 eV, or by 0.3 for an early metal's d and 0.7 for a metal's p."}, "notes": ["Our DFT code projects the states on free atoms' orbitals, made orthogonal by Löwdin's method, and our own script averages over energy, so counts and shares are approximate.", "A shell's centre is the mean energy of the middle 80% of its filled states, over all its element's atoms, and its marks are the means around their 10% and 90% points. Its count includes its share of the bonds, so a formally empty shell has one too.", "Energies are from the Fermi level, and states are counted down to −12 eV, or −17 for Ba 5p, Bi 6s and Bi 6p. A shell may have gaps between its marks, so its centre is a mean and needn't be a level. Weight in a distant band can pull a mark far out, and the centre too.", "Densities of states are of both spins, and are converged to about 5%, except beside narrow peaks and in dips. Those at the Fermi level are averaged over about 0.1 eV, so beside a steep edge they take in its tail.", "The rest of the states lies in shells that aren't named, such as most elements' outer s, or in no orbital, as between the atoms. Most metals' empty p shells aren't projected on, so their neighbours' counts and shares take in part of that weight.", "The empty d shell of Ba is projected on for the shares, and not for the counts.", "The d shell of Ba is wide enough to take in part of the neighbours' states, so its weight at the Fermi level can be too high.", "These states are calculated without spin–orbit coupling, which would split Ba 5p, Bi 6p and Pt 5d."], "values": {"filled_shells": {"Ba 5p": {"electrons_per_atom": 6.0, "centre_eV": -13.39, "lower_mark_eV": -13.6, "upper_mark_eV": -12.9}, "Pt 5d": {"electrons_per_atom": 9.3, "centre_eV": -2.51, "lower_mark_eV": -3.8, "upper_mark_eV": -1.3}, "Bi 6s": {"electrons_per_atom": 1.8, "centre_eV": -10.82, "lower_mark_eV": -11.8, "upper_mark_eV": -6.9}, "Bi 6p": {"electrons_per_atom": 4.0, "centre_eV": -2.42, "lower_mark_eV": -4.6, "upper_mark_eV": -0.3}}, "states_at_the_fermi_level_per_eV_per_atom": 0.65, "mean_states_per_eV_per_atom_in_ranges_from_the_fermi_level": {"−1.5 to 0 eV": 0.72, "−0.3 to 0 eV": 0.71, "0 to 0.3 eV": 0.51, "0 to 1.5 eV": 0.33}, "shares_at_the_fermi_level_percent": {"Bi 6p": 46, "Pt 5d": 26, "Ba 5d": 20, "Bi 6s": 1, "the rest": 7}, "states_at_the_fermi_level_per_eV_per_atom_of_its_element": {"Ba 5d": 0.39, "Pt 5d": 0.51, "Bi 6s": 0.026, "Bi 6p": 0.9}}, "structure": {"cell": {"a": 4.713, "c": 4.791}, "sites": [["Ba", "1a", 0, 0, 0], ["Pt", "1d", "1/3", "2/3", 0.5], ["Bi", "1f", "2/3", "1/3", 0.5]], "relaxed_in": "r²SCAN+rVV10", "starting_structure": "a calculated one, made by putting other elements into a structure from the Materials Project or the Crystallography Open Database and relaxing it with the learned potential PET-OMat"}, "ground_state": {"method": "r²SCAN+rVV10", "program": "our DFT code", "energy_above_hull_meV_per_atom": 10, "magnetic_order": "none"}, "notes_on_the_results": {"notes": ["Within 1.5 eV of the Fermi level the density of states, per eV and atom and averaged over about 0.1 eV, is highest (1.02) at −0.50 eV. It stays above half of that from −1.28 to +0.18 eV. Within 1.5 eV of the Fermi level it is lowest (0.16) at +0.85 eV."]}, "run_times": {"this_property": ["Our DFT code, r²SCAN+rVV10 single point with density of states, 2 runs (3 atoms, 648 k-points, 3,584-point k-mesh for the density of states): 20 to 27 s each on 4 vCPUs (AMD EPYC).", "Of these, the runs added for the analysis of the shells (methods run: r²SCAN+rVV10) used 80 vCPU-seconds.", "Of these, the runs added for the analysis of the Fermi level (methods run: r²SCAN+rVV10) used 1.8 vCPU-minutes.", "A calculation may also rest on runs that weren't added for it."]}}